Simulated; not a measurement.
{"formula": "Ti2RhPd", "space_group": "P4/mmm", "property": "orbital make-up of the electronic states", "method": {"name": "r²SCAN, with Löwdin's projections of the states", "program": "our DFT code", "known_error": "In our tests on 61 crystals, our DFT code and VASP agreed within 0.05 eV on a centre and 1 point on a share nine times in ten, but another choice of orbitals often changes a share by 10 to 60% of itself, and typically moves a centre by 0.1 eV, or by 0.3 for an early metal's d and 0.7 for a metal's p."}, "notes": ["Our DFT code projects the states on free atoms' orbitals, made orthogonal by Löwdin's method, and our own script averages over energy, so counts and shares are approximate.", "A shell's centre is the mean energy of the middle 80% of its filled states, over all its element's atoms, and its marks are the means around their 10% and 90% points. Its count includes its share of the bonds, so a formally empty shell has one too.", "Energies are from the Fermi level, and states are counted down to −12 eV, or −17 for Ti 3d. A shell may have gaps between its marks, so its centre is a mean and needn't be a level. Weight in a distant band can pull a mark far out, and the centre too.", "Densities of states are of both spins, and are converged to about 5%, except beside narrow peaks and in dips. Those at the Fermi level are averaged over about 0.1 eV, so beside a steep edge they take in its tail.", "The rest of the states lies in shells that aren't named, such as most elements' outer s, or in no orbital, as between the atoms. Most metals' empty p shells aren't projected on, so their neighbours' counts and shares take in part of that weight.", "The remaining notes are on the crystal's structure and ground state.", "r²SCAN can give a metal moments that are too large, or that the real one lacks, and can choose the wrong order."], "structure": {"cell": {"a": 4.075, "c": 3.63}, "sites": [["Ti", "2e", 0, 0.5, 0.5], ["Rh", "1a", 0, 0, 0], ["Pd", "1c", 0.5, 0.5, 0]], "relaxed_in": "r²SCAN", "starting_structure": "a calculated one from the Alexandria database"}, "values": {"filled_shells": {"Ti 3d": {"electrons_per_atom": 2.8, "centre_eV": -2.07, "lower_mark_eV": -4.7, "upper_mark_eV": -0.2}, "Rh 4d": {"electrons_per_atom": 8.3, "centre_eV": -3.06, "lower_mark_eV": -4.7, "upper_mark_eV": -1.6}, "Pd 4d": {"electrons_per_atom": 9.2, "centre_eV": -4.1, "lower_mark_eV": -5.1, "upper_mark_eV": -2.3}}, "states_at_the_fermi_level_per_eV_per_atom": 0.88, "mean_states_per_eV_per_atom_in_ranges_from_the_fermi_level": {"−1.5 to 0 eV": 0.72, "−0.3 to 0 eV": 0.9, "0 to 0.3 eV": 0.87, "0 to 1.5 eV": 1.16}, "shares_at_the_fermi_level_percent": {"Ti 3d": 69, "Rh 4d": 10, "Pd 4d": 7, "the rest": 14}, "states_at_the_fermi_level_per_eV_per_atom_of_its_element": {"Ti 3d": 1.21, "Rh 4d": 0.35, "Pd 4d": 0.25}}, "ground_state": {"method": "r²SCAN", "program": "our DFT code", "energy_above_hull_meV_per_atom": 50, "magnetic_order": "antiferromagnetic"}, "notes_on_the_results": {"notes": ["Within 1.5 eV of the Fermi level the density of states, per eV and atom and averaged over about 0.1 eV, is highest (1.56) at +1.30 eV. Within 1.5 eV of the Fermi level it is lowest (0.53) at the lower end of that range."]}, "run_times": {"this_property": ["Our DFT code, r²SCAN single point with density of states (8 atoms, 405 k-points, 2,304-point k-mesh for the density of states, spin-polarised): 24 s on 16 vCPUs (Intel Xeon)."]}}